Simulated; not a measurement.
{"formula": "Ba2LaNbO6", "space_group": "C2/m", "property": "point defect", "of": {"defect": "Y on Ba's site"}, "method": {"name": "r²SCAN supercell at one k-point, searched from several starting structures in PBEsol, relaxed in VASP, given its energies by single points in our DFT code, corrected for its size, and set against HSE06's band edges", "program": "VASP 6.6.1 for the supercells' structures, with our DFT code for their energies, our DFT code for the band edges and the permittivity, and pydefect 0.10.1 for the correction", "known_error": "Twenty donors' levels were 0.15 eV from measured ones on average, but the seven deeper than 0.1 eV were 0.4 off and the worst 1.4; formation energies were 0.5 eV off for Schottky and Frenkel pairs, nearly all in halides, and a like calculation of neutral oxygen vacancies was 0.8 eV off. All those tests but the oxygen vacancies' had VASP's energies for the supercells, and not our DFT code's. The cells weren't relaxed again in our DFT code, which would usually change the energies only slightly. A capture's relaxation and emission peak are more sensitive to that."}, "notes": ["Charges from +1 to −1 were calculated, in a supercell of 60 atoms whose images lie 10.5 Å apart. There, at one mean-value k-point, away from Γ, VASP relaxed ten defect structures with PBEsol, and then, with r²SCAN, the best at each charge that the defect held. A relaxation stops, often at its first step in the second functional, once it is predicted to gain under 4 meV more in the first or 8 meV in the second, and that gain is counted. One that runs out of steps may have up to 50 meV left. The size correction (after Kumagai and Oba) uses a static permittivity of 35 to 61 by axis.", "The remaining notes are on the crystal's structure and ground state.", "In a wide-gap oxide of Ti, V, Nb, Ta, Mo or W, the gap in r²SCAN is typically 0 to 15% below the measured edge of absorption, by our tests."], "caution": "Some of these results are doubtful; see the notes after them.", "structure": {"cell": {"a": 10.529, "b": 6.092, "c": 6.171, "beta": 125.13}, "sites": [["Ba", "4i", 0.2478, 0, 0.7407], ["La", "2a", 0, 0, 0], ["Nb", "2d", 0, 0.5, 0.5], ["O", "4i", 0.2738, 0, 0.2012], ["O", "8j", 0.0402, 0.2687, 0.3152]], "relaxed_in": "r²SCAN", "starting_structure": "a measured one from the Crystallography Open Database"}, "values": {"host_band_gap_eV": 4.58, "stable_charges": [1, 0], "further_charges_may_be_stable": true, "transition_levels": [{"charges": "+1/0", "above_valence_band_eV": 4.14, "below_conduction_band_eV": 0.44, "kind": "electron localised at the defect"}], "formation_energy_with_fermi_level_at_valence_band_top_eV": {"+1": -1.53, "0": 2.61}, "formation_energy_with_fermi_level_in_mid_gap_eV": 0.76, "growth_for_these_energies": {"favours_the_defect": "most", "chemical_potentials_from_elements_at_0_K_eV": {"Y": -3.58, "Ba": -1.55}, "in_equilibrium_with": ["solid La₂O₃ from the Materials Project", "solid BaNbO₃ from the Materials Project", "solid Ba₂YNbO₆ from the Materials Project"]}, "unpaired_electrons": {"+1": 0, "0": 1}, "capture_of_a_carrier": {"charge_before": 0, "captures": "hole", "zero_phonon_line_eV": 4.14, "relaxation_energy_eV": 0.93, "mean_phonon_energy_meV": 73, "huang_rhys_factor": 12.8, "classical_barrier_to_nonradiative_capture_eV": 2.78, "emission_peak_if_radiative_eV": 3.21, "emission_width_at_300_K_eV": 0.65}}, "ground_state": {"method": "r²SCAN", "program": "our DFT code", "energy_above_hull_meV_per_atom": 0, "magnetic_order": "none"}, "notes_on_the_results": {"notes": ["Aligned by the mean electrostatic potential, HSE06's valence-band top lies 0.72 eV below r²SCAN's, and its conduction-band bottom 0.29 eV above r²SCAN's, whose gap is 3.58 eV with the supercell's settings. Unless it is said below, a deep level stays put while those edges move, so its depth changes by that edge's shift.", "The formation energies and levels are from single points in our DFT code with r²SCAN, at the same k-point, on the structures that VASP relaxed: the perfect cell's and the defect's at a charge of +1, and also as the trapped electron distorts it. The elements' energies are our DFT code's too, as the chemical potentials are. The structures, the spins, the orbitals that decide which states count and the relaxation that follows a capture are VASP's. So are r²SCAN's own gap and band edges above, and the energy by which the perfect crystal traps a carrier, which therefore compares only roughly with the energies here.", "At the level (+1/0) the electron is localised on a single Nb (one with 6 O neighbours). Its energy is taken from the orbital that it fills, in the distorted cell with that orbital empty, since r²SCAN would spread it out, and moves with the conduction-band bottom from r²SCAN to HSE06. It isn't known whether the defect can turn negative, since no starting structure put a second electron into the first one's distortion.", "At a charge of +1, it has 6 O at 2.28 to 3.26 Å, where Ba had 9 O at 2.69 to 3.28 Å (of which 3 O are now 3.36 to 3.54 Å away), and lies 0.3 Å off the site. At a charge of 0 the defect has the localised electron. 78% of its orbital is on one Nb. The Nb's 6 bonds to O, of 1.97 to 2.10 Å, lengthen by between 0.01 and 0.12 Å.", "At a charge of 0 the defect can capture a hole from the valence-band top, which frees 4.14 eV. The atoms then move, by 2.3 amu^½ Å in mass-weighted distance, and give 0.93 eV to phonons, so the emission peaks at 3.21 eV. Of that relaxation, 0.36 eV is the correction for the cell's size, mostly for the ions' polarisation beyond it. The motion and its forces are only those within the cell. By the forces that set off that motion, the phonons' mean energy is 73 meV, and so the Huang–Rhys factor is 13. That makes the band 0.61 eV wide at half its height in the cold, and 0.65 eV at 300 K. The two states' parabolas cross 2.8 eV up, which is the classical barrier to capture without light. Any error in HSE06's gap passes into these energies. Stiff modes rule the phonons' mean energy, so the Huang–Rhys factor is a lower bound. The hole is taken from its band's edge, though by this method it first traps itself in this crystal, by 0.68 eV, which would lower the zero-phonon line by as much. In our tests in GaN, this method's emission peaks were 0.15 to 0.9 eV too low.", "At a charge of −1 the extra electrons spread widely from each of the search's usual starting structures that settled in PBEsol, whose conduction band lies too low. A DX centre isn't ruled out.", "By this method an electron also traps itself in the perfect crystal, by 0.20 eV, so no more than the rest of its depth binds it to the defect.", "O₂ is taken as no richer than at 1000 K and 1 bar, and all else is at 0 K. With the Fermi level less than 1.53 eV above the valence-band top its energy is below zero, so it would form until it had pushed the Fermi level back.", "Only the nearest neighbours are listed, so longer bonds may be left out. Where Y has a partly filled d shell, its levels are less sure, since r²SCAN misplaces such a shell. In such a compound of Nb, HSE06's gap may be too wide as well as too narrow, and the levels' depths err with it. The edges' error also passes into the formation energies of charged states, and of those with a shallow or localised carrier."]}, "run_times": {"this_property": ["Our DFT code, r²SCAN single point (10 atoms, 60 k-points): 10 s on 4 vCPUs (Intel Xeon).", "Our DFT code, HSE06 single point with band energies (10 atoms, 3×3×3 k-mesh, bands at 6 k-points): 24 s on 16 vCPUs (AMD EPYC).", "Our DFT code, r²SCAN single point with band energies (10 atoms, 5×5×5 k-mesh, bands at 4 k-points): 19 s on 4 vCPUs (Intel Xeon).", "Our DFT code, r²SCAN DFPT Γ-point phonons, permittivity and Born charges with their ground state (10 atoms, 60 k-points, further k-points of its own for the field's response): 18 s on 16 vCPUs (AMD EPYC).", "pydefect, finite-size charge corrections, 18 runs: 2 to 3 s each on 4 vCPUs, summing to 38 s.", "Our DFT code, r²SCAN single point, 3 runs (60 atoms, 1 k-point): from 26 s to 63 s (both of those: charged cell) on 4 vCPUs (Intel Xeon), summing to 2.1 min.", "Our DFT code, r²SCAN single point with band energies (10 atoms, 5×5×5 k-mesh, bands at 16 k-points): 14 s on 4 vCPUs (Intel Xeon).", "Its runs, timed or not, include those on the perfect crystal, and any on an element, but not those behind its hull of competing phases."]}}